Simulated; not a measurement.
{"material": "β-Al₀.₅In₀.₂₅Ga₁.₂₅O₃/β-Al₁.₅In₀.₂₅Ga₀.₂₅O₃ on β-Al₀.₅In₀.₂₅Ga₁.₂₅O₃(001)", "family": "junctions of β-Ga₂O₃'s alloys", "design": {"substrate": "beta-Al0.5In0.25Ga1.25O3", "face": "001", "first": "beta-Al0.5In0.25Ga1.25O3", "second": "beta-Al1.5In0.25Ga0.25O3"}, "junction": "β-Al₀.₅In₀.₂₅Ga₁.₂₅O₃/β-Al₁.₅In₀.₂₅Ga₀.₂₅O₃ on β-Al₀.₅In₀.₂₅Ga₁.₂₅O₃(001)", "structure": "β-gallia", "substrate": "β-Al₀.₅In₀.₂₅Ga₁.₂₅O₃", "face": "(001)", "method": {"program": "dft", "version": "0.2.0 for most permittivities and relaxations of superlattices", "settings": "PAW at 520 eV. Each layer is relaxed in r²SCAN as a strained bulk crystal. Its band edges are those of a dielectric-dependent hybrid, which is PBE0 with its share of exact exchange set once to the inverse of the layer's electronic permittivity in r²SCAN. r²SCAN adds the shifts from a finer k-mesh and from spin–orbit coupling. The potentials at the atoms of an r²SCAN superlattice line up the two layers, whose middles are held while the interfaces relax, and the barriers are the mean of its two interfaces'."}, "check_against_measurements": {"summary": "The barrier for electrons was compared with 10 measured junctions of β-(Al,Ga)₂O₃ on β-Ga₂O₃ (Bhuiyan et al., 2020, 2021 and 2023; Wakabayashi et al., 2018), each a valence offset from photoemission plus measured gaps, with up to 52% Al, which was rounded to eighths. Its mean error was 0.07 eV in a value and 0.12 eV in a change between two junctions, but nine of the ten come from one laboratory and are uncertain by 0.15 to 0.2 eV, and four are on (100), which isn't offered here since its calculated value depends by up to 0.2 eV on where the alloy's cell is cut. The barrier for holes, on which the type of alignment rests, failed its check, and the face's effect, alloys with In or more Al, other substrates and the gaps are unchecked.", "properties": {"barrier for electrons": {"bar": "met", "least_change_taken_as_resolved": "0.2 eV"}}, "failed": {"barrier for holes": "an error in a change of 0.133 eV, against a bar of 0.06 and 0.125 for predicting no change"}}, "warnings": "An alloy is one small ordered cell, the interfaces are undoped, and the atoms don't vibrate. Whether a layer could be grown, or would relax its strain, separate or take another structure, is untested.", "definitions": "The barrier for electrons is the second layer's conduction edge less the first's, and that for holes is the first's valence edge less the second's. Of the four methods, the last is the result, and the only one that the check against measurements speaks of. The substrate only sets the lattice in the plane. Strain is positive under tension, against a lattice that in an alloy is interpolated linearly between calculated ones.", "barriers_from_the_first_layer_into_the_second_eV": {"r²SCAN": {"electrons": 0.583, "holes": 0.129}, "HSE06": {"electrons": 0.526, "holes": 0.168}, "dielectric-dependent hybrid": {"electrons": 0.644, "holes": 0.399}, "that hybrid with spin–orbit coupling": {"electrons": 0.644, "holes": 0.399}}, "calculated_alignment": "straddling (type I)", "layers": [{"material": "β-Al₀.₅In₀.₂₅Ga₁.₂₅O₃", "is_an_ordered_model_of_an_alloy": true, "strains_along_the_cell_vectors_in_the_plane_percent": [0.0, 0.0], "principal_strains_in_the_plane_percent": [-0.0, -0.0], "strain_along_the_growth_percent": 0.21, "mean_bonds_A": {"In–O": 2.136, "Al–O": 1.959, "Ga–O": 2.0, "Ga–O in tetrahedra": 1.848}, "electronic_permittivity_r2scan": 3.6, "share_of_exact_exchange": 0.278, "orbitals_of_the_edges_r2scan": {"valence": {"O 2p": 0.983, "Ga 3d": 0.009}, "conduction": {"O 2s": 0.293, "O 2p": 0.064, "In 5s": 0.135, "Al 3s": 0.077, "Ga 4s": 0.417, "Ga 4p": 0.008}}, "gap_eV": {"r²SCAN": 3.0, "HSE06": 4.1, "dielectric-dependent hybrid": 5.104, "that hybrid with spin–orbit coupling": 5.105}, "structure_before_relaxing_A": {"symbols": ["O", "O", "O", "O", "O", "O", "O", "O", "O", "O", "O", "O", "In", "Al", "Ga", "Al", "Ga", "Ga", "Ga", "Ga"], "cell": [[12.324, 0.0, 0.0], [0.0, 3.054, 0.0], [-1.345803, 0.0, 5.656095]], "positions": [[1.885422, 0.0, 0.62217], [8.047422, 1.527, 0.62217], [5.766833, 0.0, 1.453616], [11.928833, 1.527, 1.453616], [9.603832, 0.0, 2.471714], [3.441832, 1.527, 2.471714], [1.374365, 0.0, 3.184381], [7.536365, 1.527, 3.184381], [5.211364, 0.0, 4.202479], [-0.950636, 1.527, 4.202479], [9.092775, 0.0, 5.033925], [2.930775, 1.527, 5.033925], [7.711258, 0.0, 1.776014], [1.549258, 1.527, 1.776014], [3.266939, 0.0, 3.880081], [9.428939, 1.527, 3.880081], [10.93895, 0.0, 1.159499], [4.77695, 1.527, 1.159499], [0.039247, 0.0, 4.496596], [6.201247, 1.527, 4.496596]]}, "structure_after_relaxing_A": {"symbols": ["O", "O", "O", "O", "O", "O", "O", "O", "O", "O", "O", "O", "In", "Al", "Ga", "Al", "Ga", "Ga", "Ga", "Ga"], "cell": [[12.324, 0.0, 0.0], [0.0, 3.054, 0.0], [-1.359849, 0.0, 5.667762]], "positions": [[1.830222, -0.0, 0.669733], [8.116457, 1.527, 0.48028], [5.604048, -0.0, 1.37637], [12.005804, 1.527, 1.488882], [9.742717, 0.0, 2.602324], [3.31416, 1.527, 2.415688], [1.324118, -0.0, 3.151851], [7.640486, 1.527, 3.358929], [5.148751, -0.0, 4.127637], [-0.947633, 1.527, 4.258797], [9.253909, 0.0, 5.078506], [2.866158, 1.527, 4.970337], [7.69747, -0.0, 1.81717], [1.495562, 1.527, 1.787469], [3.204988, -0.0, 3.816988], [9.537588, 1.527, 3.981693], [11.011238, 0.0, 1.214052], [4.618577, 1.527, 1.088569], [0.041475, 0.0, 4.537378], [6.135412, 1.527, 4.454961]]}}, {"material": "β-Al₁.₅In₀.₂₅Ga₀.₂₅O₃", "is_an_ordered_model_of_an_alloy": true, "strains_along_the_cell_vectors_in_the_plane_percent": [1.84, 2.17], "principal_strains_in_the_plane_percent": [1.84, 2.17], "strain_along_the_growth_percent": -0.71, "mean_bonds_A": {"In–O": 2.145, "Al–O": 1.971, "Al–O in tetrahedra": 1.79, "Ga–O in tetrahedra": 1.84}, "electronic_permittivity_r2scan": 3.22, "share_of_exact_exchange": 0.31, "orbitals_of_the_edges_r2scan": {"valence": {"O 2p": 0.978, "Al 3p": 0.015}, "conduction": {"O 2s": 0.274, "O 2p": 0.113, "In 5s": 0.207, "Al 3s": 0.209, "Al 3p": 0.021, "Ga 4s": 0.168}}, "gap_eV": {"r²SCAN": 3.712, "HSE06": 4.794, "dielectric-dependent hybrid": 6.147, "that hybrid with spin–orbit coupling": 6.148}, "structure_before_relaxing_A": {"symbols": ["O", "O", "O", "O", "O", "O", "O", "O", "O", "O", "O", "O", "In", "Al", "Al", "Al", "Al", "Al", "Al", "Ga"], "cell": [[12.324, 0.0, 0.0], [0.0, 3.054, 0.0], [-1.319526, 0.0, 5.494954]], "positions": [[1.888312, 0.0, 0.604445], [8.050312, 1.527, 0.604445], [5.773586, 0.0, 1.412203], [11.935586, 1.527, 1.412203], [9.615315, 0.0, 2.401295], [3.453315, 1.527, 2.401295], [1.389159, 0.0, 3.093659], [7.551159, 1.527, 3.093659], [5.230888, 0.0, 4.082751], [-0.931112, 1.527, 4.082751], [9.116162, 0.0, 4.890509], [2.954162, 1.527, 4.890509], [7.719509, 0.0, 1.725416], [1.557509, 1.527, 1.725416], [3.284965, 0.0, 3.769539], [9.446965, 1.527, 3.769539], [10.944337, 0.0, 1.126466], [4.782337, 1.527, 1.126466], [0.060137, 0.0, 4.368489], [6.222137, 1.527, 4.368489]]}, "structure_after_relaxing_A": {"symbols": ["O", "O", "O", "O", "O", "O", "O", "O", "O", "O", "O", "O", "In", "Al", "Al", "Al", "Al", "Al", "Al", "Ga"], "cell": [[12.324, 0.0, 0.0], [0.0, 3.054, 0.0], [-1.333592, 0.0, 5.521464]], "positions": [[1.77631, -0.0, 0.618196], [8.068123, 1.527, 0.444074], [5.525212, -0.0, 1.320453], [11.976359, 1.527, 1.467774], [9.804115, 0.0, 2.500303], [3.337901, 1.527, 2.330962], [1.363781, 0.0, 3.150325], [7.651437, 1.527, 3.287218], [5.083094, -0.0, 3.985579], [-0.836872, 1.527, 4.157779], [9.361524, 0.0, 5.002928], [2.957969, 1.527, 4.846009], [7.684806, 0.0, 1.767906], [1.504796, 1.527, 1.74048], [3.195594, -0.0, 3.724236], [9.615025, 1.527, 3.891067], [11.079616, 0.0, 1.21319], [4.632021, 1.527, 1.059527], [0.050592, 0.0, 4.411199], [6.072674, 1.527, 4.295434]]}}], "superlattice": {"thicknesses_A": {"β-Al₀.₅In₀.₂₅Ga₁.₂₅O₃": 14.2, "β-Al₁.₅In₀.₂₅Ga₀.₂₅O₃": 13.8}, "atoms_held": [1, 4, 7, 10, 13, 16, 19, 21, 23, 25, 26, 28, 31, 34, 37, 39, 41, 44, 46, 48, 51, 53, 54, 56, 58, 60, 63, 66, 69, 72, 75, 78, 80, 82, 85, 88, 91, 93, 95, 98], "structure_before_relaxing_A": {"symbols": ["O", "O", "O", "O", "O", "O", "O", "O", "O", "O", "O", "O", "O", "O", "O", "O", "O", "O", "O", "O", "O", "O", "O", "O", "O", "O", "O", "O", "O", "O", "In", "In", "In", "Al", "Al", "Al", "Ga", "Ga", "Al", "Al", "Ga", "Ga", "Ga", "Ga", "Ga", "Ga", "Ga", "Ga", "Ga", "Ga", "O", "O", "O", "O", "O", "O", "O", "O", "O", "O", "O", "O", "O", "O", "O", "O", "O", "O", "O", "O", "O", "O", "O", "O", "O", "O", "O", "O", "O", "O", "In", "In", "Al", "Al", "Al", "Al", "Al", "Al", "Al", "Al", "Al", "Al", "Al", "Al", "Al", "Al", "Al", "Ga", "Ga", "Ga"], "cell": [[12.324, 0.0, 0.0], [0.0, 3.054, 0.0], [5.590397, 0.0, 27.973065]], "positions": [[1.830222, 0.0, 0.669733], [12.794373, 0.0, 6.337495], [11.434524, 0.0, 12.005257], [8.116457, 1.527, 0.48028], [6.756608, 1.527, 6.148042], [5.396759, 1.527, 11.815804], [5.604048, 0.0, 1.37637], [4.244199, 0.0, 7.044132], [2.88435, 0.0, 12.711894], [12.005804, 1.527, 1.488882], [10.645955, 1.527, 7.156644], [9.286106, 1.527, 12.824406], [9.742717, 0.0, 2.602324], [8.382868, 0.0, 8.270086], [7.023019, 0.0, 13.937848], [3.31416, 1.527, 2.415688], [1.954311, 1.527, 8.08345], [12.918462, 1.527, 13.751212], [1.324118, 0.0, 3.151851], [12.288269, 0.0, 8.819613], [7.640486, 1.527, 3.358929], [6.280637, 1.527, 9.026691], [5.148751, 0.0, 4.127637], [3.788902, 0.0, 9.795399], [11.376367, 1.527, 4.258797], [10.016518, 1.527, 9.926559], [9.253909, 0.0, 5.078506], [7.89406, 0.0, 10.746268], [2.866158, 1.527, 4.970337], [13.830309, 1.527, 10.638099], [7.69747, 0.0, 1.81717], [6.337621, 0.0, 7.484932], [4.977772, 0.0, 13.152694], [1.495562, 1.527, 1.787469], [12.459713, 1.527, 7.455231], [11.099864, 1.527, 13.122993], [3.204988, 0.0, 3.816988], [14.169139, 0.0, 9.48475], [9.537588, 1.527, 3.981693], [8.177739, 1.527, 9.649455], [11.011238, 0.0, 1.214052], [9.651389, 0.0, 6.881814], [8.29154, 0.0, 12.549576], [4.618577, 1.527, 1.088569], [3.258728, 1.527, 6.756331], [14.222879, 1.527, 12.424093], [12.365475, 0.0, 4.537378], [11.005626, 0.0, 10.20514], [6.135412, 1.527, 4.454961], [4.775563, 1.527, 10.122723], [10.033892, 0.0, 17.548333], [8.7003, 0.0, 23.069797], [4.001705, 1.527, 17.374211], [14.992113, 1.527, 22.895675], [13.782794, 0.0, 18.25059], [12.449202, 0.0, 23.772054], [7.909941, 1.527, 18.397911], [6.576349, 1.527, 23.919375], [5.737697, 0.0, 19.43044], [16.728105, 0.0, 24.951904], [11.595483, 1.527, 19.261099], [10.261891, 1.527, 24.782563], [10.954955, 0.0, 14.558998], [9.621363, 0.0, 20.080462], [8.287771, 0.0, 25.601926], [4.918611, 1.527, 14.695891], [15.909019, 1.527, 20.217355], [14.575427, 1.527, 25.738819], [14.674268, 0.0, 15.394252], [13.340676, 0.0, 20.915716], [12.007084, 0.0, 26.43718], [8.754302, 1.527, 15.566452], [7.42071, 1.527, 21.087916], [6.087118, 1.527, 26.60938], [6.628698, 0.0, 16.411601], [5.295106, 0.0, 21.933065], [16.285514, 0.0, 27.454529], [12.549143, 1.527, 16.254682], [11.215551, 1.527, 21.776146], [9.881959, 1.527, 27.29761], [15.942388, 0.0, 18.698043], [14.608796, 0.0, 24.219507], [9.762378, 1.527, 18.670617], [8.428786, 1.527, 24.192081], [12.786768, 0.0, 15.132909], [11.453176, 0.0, 20.654373], [10.119584, 0.0, 26.175837], [6.882199, 1.527, 15.29974], [5.548607, 1.527, 20.821204], [16.539015, 1.527, 26.342668], [7.013198, 0.0, 18.143327], [5.679606, 0.0, 23.664791], [12.889603, 1.527, 17.989664], [11.556011, 1.527, 23.511128], [9.641766, 0.0, 15.819872], [8.308174, 0.0, 21.341336], [6.974582, 0.0, 26.8628], [3.339848, 1.527, 15.704107], [14.330256, 1.527, 21.225571], [12.996664, 1.527, 26.747035]]}, "structure_after_relaxing_A": {"symbols": ["O", "O", "O", "O", "O", "O", "O", "O", "O", "O", "O", "O", "O", "O", "O", "O", "O", "O", "O", "O", "O", "O", "O", "O", "O", "O", "O", "O", "O", "O", "In", "In", "In", "Al", "Al", "Al", "Ga", "Ga", "Al", "Al", "Ga", "Ga", "Ga", "Ga", "Ga", "Ga", "Ga", "Ga", "Ga", "Ga", "O", "O", "O", "O", "O", "O", "O", "O", "O", "O", "O", "O", "O", "O", "O", "O", "O", "O", "O", "O", "O", "O", "O", "O", "O", "O", "O", "O", "O", "O", "In", "In", "Al", "Al", "Al", "Al", "Al", "Al", "Al", "Al", "Al", "Al", "Al", "Al", "Al", "Al", "Al", "Ga", "Ga", "Ga"], "cell": [[12.324, 0.0, 0.0], [0.0, 3.054, 0.0], [5.590397, 0.0, 27.973065]], "positions": [[1.811608, 0.0, 0.64108], [12.794373, 0.0, 6.337495], [11.44046, 0.0, 12.021493], [8.092164, 1.527, 0.491219], [6.756608, 1.527, 6.148042], [5.411959, 1.527, 11.807153], [5.598028, 0.0, 1.390523], [4.244199, 0.0, 7.044132], [2.882411, 0.0, 12.691051], [12.011948, 1.527, 1.520945], [10.645955, 1.527, 7.156644], [9.307288, 1.527, 12.822049], [9.737947, 0.0, 2.61005], [8.382868, 0.0, 8.270086], [7.043986, 0.0, 13.931229], [3.313282, 1.527, 2.401636], [1.954311, 1.527, 8.08345], [12.910374, 1.527, 13.787293], [1.328987, 0.0, 3.153177], [12.288269, 0.0, 8.819613], [7.642507, 1.527, 3.367394], [6.280637, 1.527, 9.026691], [5.147216, 0.0, 4.131534], [3.788902, 0.0, 9.795399], [11.374306, 1.527, 4.264157], [10.016518, 1.527, 9.926559], [9.253909, 0.0, 5.078506], [7.898611, 0.0, 10.745518], [2.866158, 1.527, 4.970337], [13.821722, 1.527, 10.641311], [7.689459, 0.0, 1.82958], [6.337621, 0.0, 7.484932], [4.985309, 0.0, 13.140045], [1.504289, 1.527, 1.778472], [12.459713, 1.527, 7.455231], [11.118491, 1.527, 13.143215], [3.203958, 0.0, 3.813957], [14.169139, 0.0, 9.48475], [9.536221, 1.527, 3.98798], [8.177739, 1.527, 9.649455], [11.024287, 0.0, 1.248317], [9.651389, 0.0, 6.881814], [8.310257, 0.0, 12.540329], [4.62018, 1.527, 1.071915], [3.258728, 1.527, 6.756331], [14.202993, 1.527, 12.435487], [12.365475, 0.0, 4.537378], [11.009588, 0.0, 10.213536], [6.135412, 1.527, 4.454961], [4.773821, 1.527, 10.120366], [10.023657, 0.0, 17.540526], [8.7003, 0.0, 23.069797], [3.986079, 1.527, 17.365406], [14.992113, 1.527, 22.895675], [13.782794, 0.0, 18.25059], [12.442638, 0.0, 23.777542], [7.909941, 1.527, 18.397911], [6.572187, 1.527, 23.921792], [5.737697, 0.0, 19.43044], [16.728739, 0.0, 24.9473], [11.595483, 1.527, 19.261099], [10.263798, 1.527, 24.777535], [10.951517, 0.0, 14.553677], [9.621363, 0.0, 20.080462], [8.284034, 0.0, 25.594958], [4.91599, 1.527, 14.674756], [15.909019, 1.527, 20.217355], [14.566534, 1.527, 25.738048], [14.66834, 0.0, 15.377081], [13.340676, 0.0, 20.915716], [12.016953, 0.0, 26.467295], [8.742602, 1.527, 15.547109], [7.42071, 1.527, 21.087916], [6.092276, 1.527, 26.631548], [6.618251, 0.0, 16.417544], [5.295106, 0.0, 21.933065], [16.255609, 0.0, 27.412067], [12.538009, 1.527, 16.270562], [11.215551, 1.527, 21.776146], [9.86734, 1.527, 27.249259], [15.942388, 0.0, 18.698043], [14.59887, 0.0, 24.222631], [9.762378, 1.527, 18.670617], [8.420552, 1.527, 24.194145], [12.777575, 0.0, 15.156822], [11.453176, 0.0, 20.654373], [10.130163, 0.0, 26.147975], [6.866536, 1.527, 15.306215], [5.548607, 1.527, 20.821204], [16.544101, 1.527, 26.326248], [7.01424, 0.0, 18.145629], [5.679606, 0.0, 23.664791], [12.89213, 1.527, 17.997966], [11.556011, 1.527, 23.511128], [9.630322, 0.0, 15.806256], [8.308174, 0.0, 21.341336], [6.988691, 0.0, 26.886732], [3.340549, 1.527, 15.684187], [14.330256, 1.527, 21.225571], [13.014892, 1.527, 26.791251]]}}, "run_times": ["r²SCAN relaxation of a strained layer in the DFT code, 2 runs (20 atoms): 39 to 56 s each on 16 vCPUs (AMD EPYC, Intel Xeon).", "r²SCAN bands and permittivity of a strained layer in the DFT code, 2 runs (20 atoms): 58 to 144 s each on 16 vCPUs (AMD EPYC, Intel Xeon).", "r²SCAN, HSE06, dielectric-dependent hybrid and spin–orbit levels of a strained layer in the DFT code, 2 runs (20 atoms): 61 to 77 s each on 16 vCPUs (AMD EPYC).", "r²SCAN relaxation of the superlattice (100 atoms): 57 s on 16 vCPUs (AMD EPYC)."]}